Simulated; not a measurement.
{"formula": "Li2Cd2O3", "space_group": "C2/m", "property": "effective masses", "method": {"name": "r²SCAN without spin–orbit coupling or phonons, as the bare bands' conductivity masses, averaged over each edge's carriers at 300 K", "program": "The DFT code and BoltzTraP2 26.3.1"}, "notes": ["A carrier's mass is the harmonic mean over directions.", "The distance to the next band is the least at one k-point, among the states within 0.1 eV of the edge.", "Coordinates of k are in the reciprocal axes of the conventional cell.", "The remaining notes are on the crystal's structure and ground state.", "The gap of an oxide of Zn, Cd, In or tetravalent Sn in r²SCAN is often half the real one."], "caution": "Some of these results are doubtful; see the notes after them.", "structure": {"cell": {"a": 10.584, "b": 3.208, "c": 5.357, "beta": 114.81}, "sites": [["Li", "4i", 0.1795, 0, 0.3288], ["Cd", "4i", 0.395, 0, 0.1558], ["O", "2a", 0, 0, 0], ["O", "4i", 0.2103, 0, 0.7044]], "relaxed_in": "r²SCAN", "starting_structure": "a calculated one from the Alexandria database"}, "values": {"electron_mass_mₑ": 0.32, "electron_masses_by_direction_mₑ": {"along b": 0.26, "at 12° from a": 0.29, "at 12° from the normal to the ab plane": 0.51}, "electron_density_of_states_mass_mₑ": 0.33, "effective_density_of_conduction_states_at_300_K_per_cm3": 4.7e+18, "conduction_bottom_at": "Γ", "distance_to_the_next_conduction_band_eV": "over 5", "hole_mass_mₑ": 0.86, "hole_masses_by_direction_mₑ": {"along b": 0.39, "along [10−1]": 1.2, "at 21° from the normal to the ab plane": 21}, "hole_density_of_states_mass_mₑ": 2.1, "effective_density_of_valence_states_at_300_K_per_cm3": 7.5e+19, "valence_top_at": "zone-boundary point k = (1, 0, −0.5)", "distance_to_the_next_valence_band_eV": 0.56}, "ground_state": {"method": "r²SCAN", "program": "dft", "energy_above_hull_meV_per_atom": 55, "magnetic_order": "none"}, "notes_on_the_results": {"notes": ["Electrons, whose edge lies at Γ: 0.26 mₑ along b, 0.29 at 12° from a and 0.51 at 12° from the normal to the ab plane, with a harmonic mean of 0.32. Their density-of-states mass, with all bands and valleys, is 0.33 mₑ. At the edge's own wavevector, the next band lies 5.59 eV higher. Among the states within 0.1 eV of the edge, that vertical distance falls to about 5.23 eV.", "The gap of these bands, 0.85 eV, is well under HSE06's with spin–orbit coupling, 1.64, so a light band's mass is probably too light.", "The remaining notes are on the crystal's structure and ground state.", "Learned potentials relaxed some other structures of this formula and put them higher, and DFT didn't calculate them, so one may still be lower."], "on_the_method": {"known_error": "These bands' gap is far from HSE06's, which our tests don't cover, and a light band's mass can then be off by a factor of two or more."}}, "run_times": {"this_property": ["r²SCAN single point with band energies, 3 runs (7 atoms, 288 k-points): from 15 s (bands at 289 k-points) to 19 s (bands at 176 k-points) on 4 vCPUs (Intel Xeon), summing to 52 s.", "r²SCAN single point with band energies, 2 runs (7 atoms, 288 k-points, bands at 320 k-points): 4 to 9 s each on 16 vCPUs (Intel Xeon).", "BoltzTraP2, band interpolation and Boltzmann transport (7 atoms, 2 bands, 687 irreducible k-points): 12 s on 4 vCPUs (AMD EPYC).", "Together these used 7.7 vCPU-minutes."]}}